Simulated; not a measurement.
{"formula": "MgTiPt2", "space_group": "P4/mmm", "property": "magnetic moments under pressure", "method": {"name": "r²SCAN, from cells of slightly less and more volume with the shape and atoms relaxed, at 0 K", "program": "dft", "known_error": "In our tests of r²SCAN on three strongly magnetic metals, the net moment's fall with pressure was within 12% of the measured one in two of them, but three times too small in YFe₂, and in 29 crystals whose d ln m/d ln V was 1 or more, another meta-GGA found no magnetic order in half, and typically differed by a factor of two in the rest."}, "notes": ["The values leave out spin–orbit coupling.", "The remaining notes are on the crystal's structure and ground state.", "r²SCAN can give a metal moments that are too large, or that the real one lacks, and can choose the wrong order."], "caution": "The crystal's structure or ground state is in some doubt; see the notes after the results.", "structure": {"cell": {"a": 2.896, "c": 7.371}, "sites": [["Mg", "1a", 0, 0, 0], ["Ti", "1b", 0, 0, 0.5], ["Pt", "2h", 0.5, 0.5, 0.2545]], "relaxed_in": "r²SCAN", "starting_structure": "a calculated one from the Alexandria database"}, "values": {"log_moment_slope_with_log_volume": -0.01, "hydrostatic_bulk_modulus_GPa": 161}, "ground_state": {"method": "r²SCAN", "program": "dft", "energy_above_hull_meV_per_atom": 0, "magnetic_order": "antiferromagnetic", "kind_of_order_is_decided_in_this_method": false}, "notes_on_the_results": {"notes": ["With 2% less and more volume (steps of 0.02 in ln V), and the shape and atoms relaxed, in the same magnetic order, the pressure changes by +3.39 and −3.05 GPa, which is a bulk modulus of 161 GPa. Each 1% of volume changes a by 0.33% and c by 0.35%.", "The integral of the spin density's size, which is 0.20 μB per atom, changes by −0.12% when squeezed and by −0.17% when stretched, so d ln m/d ln V is −0.01.", "The remaining notes are on the crystal's structure and ground state.", "Learned potentials relaxed some other structures of this formula and put them higher, and DFT didn't calculate them, so one may still be lower.", "The magnetic order is undecided, since the lowest states are too close to rank with confidence."]}, "run_times": {"this_property": ["r²SCAN relaxation in a fixed cell, 7 runs (8 atoms, 864 k-points, spin-polarised): from 10 s (2 steps) to 28 s (1 step) on 16 vCPUs (AMD EPYC), summing to 1.9 min."]}}